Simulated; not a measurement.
{"formula": "Na3MoO4Cl", "space_group": "P4/nmm", "property": "the gap in a hybrid whose share of exact exchange follows the crystal's screening", "method": {"name": "a dielectric-dependent hybrid, starting from the crystal as relaxed in r²SCAN", "program": "dft", "run_in": "DD-r²SCANH with spin–orbit coupling", "in_general": "DD-r²SCANH is r²SCAN with a share 1/ε∞ of exact exchange at every range. Elements beyond Ni bring spin–orbit coupling, except beside some lanthanides. Zero-point motion, narrowing wide gaps by up to 1 eV, is omitted. Allowing for both, over 39 solids (Riemelmoser et al., 2026, Nat. Commun. 17, 8323) its mean error was 0.1 eV for gaps under 4.5 eV and 0.4 above. HSE06 rivals it only below 2 eV. The DFT code gives the permittivity and the levels, and our own scripts find the band edges among them.", "caveats": ["This hybrid has no fitted number, but its authors chose r²SCAN as its base by agreement with measured band gaps, and this crystal may have been among those compared."]}, "notes": ["The DFT code calculated the crystal as relaxed in r²SCAN, with no atom moved, in the dielectric-dependent hybrid DD-r²SCANH, which here is r²SCAN with 38.7% exact exchange at every range."], "values": {"band_gap_by_DD-r²SCANH_in_eV": 8.13, "excess_of_the_least_direct_gap_over_the_band_gap_by_DD-r²SCANH_in_eV": 0.09, "electronic_permittivity_by_r²SCAN": 2.58}, "structure": {"origin_choice": 2, "cell": {"a": 7.456, "c": 5.304}, "sites": [["Na", "2c", 0.25, 0.25, 0.3566], ["Na", "4d", 0, 0, 0], ["Mo", "2b", 0.75, 0.25, 0.5], ["O", "8i", 0.25, 0.5602, 0.299], ["Cl", "2c", 0.25, 0.25, 0.8415]], "relaxed_in": "r²SCAN", "starting_structure": "a measured one from the Crystallography Open Database"}, "notes_on_the_results": {"notes": ["That share is the inverse of the electronic permittivity, which by perturbation theory in r²SCAN is 2.58, the mean of the principal values 2.58, 2.58 and 2.59.", "Band gap in DD-r²SCANH, with spin–orbit coupling: 8.13 eV, indirect, from Z to Γ. The least direct gap is 8.22 eV, at Γ. Without the coupling the band gap is 8.16 eV."]}, "run_times": {"this_calculation": ["r²SCAN DFPT permittivity and Born charges with their ground state (18 atoms, 45 k-points, further k-points of its own for the field's response): 10 s on 16 vCPUs (Intel Xeon).", "r²SCAN-based global hybrid single point with band energies (18 atoms, 16 k-points, bands at 1 k-point): 39 s on 16 vCPUs (Intel Xeon).", "r²SCAN+SOC single point with band energies (18 atoms, 24 k-points, with a search for the band edges over many further k-points): 11 s on 16 vCPUs (Intel Xeon).", "r²SCAN-based global hybrid+SOC single point (18 atoms, 16 k-points): 3.0 min on 16 vCPUs (Intel Xeon).", "Together these used 64 vCPU-minutes."]}}